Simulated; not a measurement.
{"formula": "Y2NiPt4Al3", "space_group": "P-4m2", "property": "Bader charges", "method": {"name": "r²SCAN, with Bader's analysis of the density", "program": "our DFT code", "known_error": "In our tests on over 100 crystals, our DFT code's and VASP's mean charges of an element differed by 0.01 e in the median, and by about 0.3 e at most, in perchlorates, where our DFT code's match a calculation with all the electrons."}, "notes": ["Sites are numbered by element in the order of the structure's list, and are given only where an element's atoms differ by 0.05 e or more.", "A Bader charge is not an oxidation state: in a salt it's usually smaller, and in an alloy it also counts how the atoms share the space.", "Our own script averages the atoms' charges, and gives any maximum of the density on a bond between two like atoms of a non-metal or metalloid to those atoms.", "Electrons between the atoms, as in an electride, count as an atom's unless the density has a maximum there.", "The values leave out spin–orbit coupling."], "values": {"mean_charges_e": {"Y": 1.82, "Ni": -0.1, "Pt": -2.3, "Al": 1.89}, "charges_of_unlike_sites_e": {"Pt1": -1.95, "Pt2": -1.93, "Pt3": -2.67, "Al1": 1.81, "Al2": 1.92}, "mean_basin_volumes_Å3": {"Y": 15.2, "Ni": 13.9, "Pt": 28.2, "Al": 6.7}}, "structure": {"cell": {"a": 4.051, "c": 10.81}, "sites": [["Y", "2g", 0, 0.5, 0.2401], ["Ni", "1a", 0, 0, 0], ["Pt", "1c", 0.5, 0.5, 0.5], ["Pt", "1d", 0, 0, 0.5], ["Pt", "2g", 0, 0.5, 0.8587], ["Al", "1b", 0.5, 0.5, 0], ["Al", "2g", 0, 0.5, 0.6328]], "relaxed_in": "r²SCAN", "starting_structure": "a calculated one from the Alexandria database"}, "ground_state": {"method": "r²SCAN", "program": "our DFT code", "energy_above_hull_meV_per_atom": 88, "magnetic_order": "none"}, "run_times": {"this_property": ["Our DFT code, r²SCAN single point with Bader charges (10 atoms, 486 k-points): 71 s on 4 vCPUs (Intel Xeon)."]}}